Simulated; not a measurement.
{"formula": "TiTaMnFe", "space_group": "F-43m", "property": "optical response and colour of a metal", "method": {"name": "r²SCAN", "program": "dft", "known_error": "In our tests on 21 metals, its reflectance near 633 nm missed the measured one by 4 percentage points in the median, but by 19 to 28 in copper, TiN and AuAl₂, and in an earlier test by 38 in VN."}, "notes": ["The spectrum is that of independent particles, without local fields or spin–orbit coupling. The free electrons' damping isn't calculated, but taken as 0.1 eV. The transitions between bands are smeared by 0.1 eV, and their lifetimes, which would smooth peaks and dips, are left out.", "A reflectance is a flat surface's at normal incidence, and the colour is that of its mirror reflection in daylight. They and ε are means over polarisations. The film is free-standing and has that mean ε, and the sunlight is AM1.5G. The sphere is far smaller than the wavelength, and a value for a range is a mean over photon energy.", "The lowest plasmon is taken as the first energy at which ε₁ rises through zero with an ε₂ under 2, or under 5 if that zero is sharp. The strongest peak of energy loss can lie far higher. Over 8 eV ε₁ often grazes zero, so the plasmon can be many eV wide, and another zero could have counted. Its energy hasn't been tested against measurement.", "The remaining notes are on the crystal's structure and ground state.", "r²SCAN puts the magnetic metals Cr, Fe and Co too low in energy beside many of their compounds, so one that has been made can seem unstable, most of all where that element is among its competing phases."], "structure": {"cell": {"a": 5.989}, "sites": [["Ti", "4a", 0, 0, 0], ["Ta", "4b", 0.5, 0.5, 0.5], ["Mn", "4c", 0.25, 0.25, 0.25], ["Fe", "4d", 0.75, 0.75, 0.75]], "relaxed_in": "r²SCAN", "starting_structure": "a calculated one from the Alexandria database"}, "values": {"unscreened_plasma_energy_of_free_electrons_eV": 3.51, "lowest_plasmon_eV": 10.68, "interband_onset_eV": null, "reflectance_percent": {"450 nm": 62, "550 nm": 58, "633 nm": 57, "650 nm": 57}, "permittivity_at_633_nm": {"ε1": 21, "ε2": 34}, "interband_ε2": {"0.5 eV": 22, "0.75 eV": 14, "1 eV": 14, "1.25 eV": 19, "1.5 eV": 25, "2 eV": 34, "3 eV": 28, "5 eV": 20}, "colour_CIELAB": {"L*": 81, "a*": -1, "b*": -3, "C*": 3}, "sunlight_absorbed_by_an_opaque_piece_percent": 44, "daylight_through_a_10_nm_film_percent": 11, "absorption_of_a_small_sphere_in_water_um2_per_um3": {"400 to 700 nm": 6.7, "700 to 1350 nm": 2.4}, "mean_interband_ε2_from_800_to_2500_nm": 17}, "ground_state": {"method": "r²SCAN", "program": "dft", "energy_above_hull_meV_per_atom": 21, "magnetic_order": "none"}, "notes_on_the_results": {"notes": ["The mean ε₁ first rises through zero at 0.69 eV, but with an ε₂ of 17 that is too damped to count as a plasmon. The lowest zero that is sharp, or has little loss, is the plasmon at 10.68 eV.", "Up to 8 eV, the mean ε₂ of the transitions between bands has local peaks of 41 at 2.5 eV and 23 at 4.7 eV. It is already over 1 at 0.3 eV, the lowest energy that is looked at, so no onset is given. A clear window, in which it stays under 1 just above the plasmon, is looked for only where the plasmon lies under 5 eV.", "Between 0.5 and 5 eV, a small sphere of it in water absorbs with its most prominent peak at 3.96 eV, where its cross-section for each volume is 29 μm² per μm³ and ε is −1.6 + 14i. The sphere's plasmon needs ε₁ near −3.5 and a small ε₂."]}, "run_times": {"this_property": ["r²SCAN single point with independent-particle optics (4 atoms, 10×10×10 k-mesh, 67 bands, k·p interpolation between the k-points): 30 s on 4 vCPUs (AMD EPYC)."]}}